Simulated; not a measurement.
{"formula": "K3In(IO3)6", "space_group": "P-1", "property": "relaxed structure and formation energy", "method": {"name": "r²SCAN", "program": "our DFT code", "known_error": "On oxides and halides in our tests, it missed measured formation enthalpies by 0.07 eV per atom and volumes by 1% on average. Its competing phases and elements may have used any of our builds. Put on one zero, their energies agreed within 0.13 meV per atom in nine of ten, but about one magnetic run in fifty ended in another state."}, "notes": ["A learned potential took the relaxation's first steps, and DFT finished it. No distortion of lower symmetry was looked for, except any that an order of spins or orbitals brings, so the crystal may be unstable against one.", "The values with spin–orbit coupling rest on a further run, with no atom moved. All the others leave it out. In our tests on six compounds, our DFT code and VASP differed by 0.01 eV per atom on average in the coupling's effect on the formation energy.", "The hull is built from a list of measured and predicted phases of these elements, in the same method. Most of those were relaxed by a learned potential and then loosely by DFT, which in a few left the potential's cell as it was.", "A label such as K1 counts that element's sites, in the structure's order.", "The formation energy is relative to bcc K, tetragonal In, solid I₂ and O₂ molecules.", "The gap in r²SCAN is typically 20 to 30% too narrow, by our tests."], "structure": {"cell": {"a": 6.938, "b": 7.066, "c": 10.648, "alpha": 98, "beta": 108.84, "gamma": 102.73}, "sites": [["K", "1a", 0, 0, 0], ["K", "2i", 0.3717, 0.0371, 0.7919], ["In", "1g", 0, 0.5, 0.5], ["I", "2i", 0.1382, 0.5592, 0.8798], ["I", "2i", 0.2171, 0.9673, 0.3977], ["I", "2i", 0.4386, 0.4652, 0.3056], ["O", "2i", 0.0049, 0.8559, 0.2347], ["O", "2i", 0.0555, 0.6159, 0.7097], ["O", "2i", 0.1109, 0.421, 0.0997], ["O", "2i", 0.115, 0.8189, 0.5043], ["O", "2i", 0.298, 0.807, 0.971], ["O", "2i", 0.312, 0.4639, 0.5408], ["O", "2i", 0.3893, 0.1968, 0.2637], ["O", "2i", 0.4133, 0.8473, 0.3765], ["O", "2i", 0.4418, 0.4625, 0.8144]], "relaxed_in": "r²SCAN", "before_relaxation": {"source": "a measured one from the Crystallography Open Database", "space_group": "P-1", "cell": {"a": 6.944, "b": 7.068, "c": 10.639, "alpha": 98.14, "beta": 108.77, "gamma": 102.72}, "sites": [["K", "1a", 0, 0, 0], ["K", "2i", 0.3751, 0.0374, 0.7932], ["In", "1g", 0, 0.5, 0.5], ["I", "2i", 0.1357, 0.559, 0.8789], ["I", "2i", 0.2148, 0.9659, 0.3986], ["I", "2i", 0.4421, 0.4657, 0.3068], ["O", "2i", 0.0028, 0.8574, 0.2367], ["O", "2i", 0.054, 0.6121, 0.7084], ["O", "2i", 0.1114, 0.4199, 0.0977], ["O", "2i", 0.1124, 0.8207, 0.5055], ["O", "2i", 0.2974, 0.8079, 0.9718], ["O", "2i", 0.3124, 0.4642, 0.5395], ["O", "2i", 0.3898, 0.198, 0.2646], ["O", "2i", 0.4091, 0.8454, 0.3781], ["O", "2i", 0.4407, 0.4631, 0.8147]]}}, "values": {"formation_energy_eV_per_atom": -0.838, "energy_above_hull_meV_per_atom": 0, "cohesive_energy_eV_per_atom": 3.11, "band_gap_eV": 3.8, "gap_is_direct": false, "least_direct_gap_eV": 3.88, "density_g_per_cm3": 4.54, "volume_Å3_per_atom": 16.76, "magnetic_order": "none", "formation_energy_with_spin_orbit_eV_per_atom": -0.824, "band_gap_with_spin_orbit_eV": 3.76, "least_direct_gap_with_spin_orbit_eV": 3.83, "dimensions_of_bonding": 3, "is_polar": false, "nearest_neighbours_Å": {"I–O": 1.79, "In–O": 2.14, "K–O": 2.69}, "neighbours": {"K1": "8 O at 2.79 to 3.08 Å", "K2": "8 O at 2.69 to 3.10 Å", "In": "6 O (2 at 2.14, 2 at 2.15 and 2 at 2.21 Å) [InO₆ octahedron, angles 82 to 98°]", "I1, I2 and I3": "3 O at 1.79 to 1.87 Å [IO₃ trigonal pyramid]", "O1": "1 I at 1.80 Å and 2 K at 2.82 Å", "O2 and O4": "1 I at 1.84 to 1.85 Å, 1 In at 2.14 to 2.21 Å (I–O–In 137 to 143°) and 1 K at 2.98 to 3.10 Å", "O3, O8 and O9": "1 I at 1.81 to 1.84 Å and 1 K at 2.78 to 2.90 Å", "O5": "1 I at 1.79 Å and 3 K (1 at 2.69, 1 at 2.77 and 1 at 2.79 Å)", "O6": "1 I at 1.87 Å and 1 In at 2.15 Å (I–O–In 135°)", "O7": "1 I at 1.81 Å and 2 K at 2.72 and 3.08 Å"}, "shortest_distances_of_other_pairs_Å": {"K–K": 3.9}, "lowest_mixture_of_other_formulas": [{"formula": "KIO3", "space_group": "R3", "share_of_atoms": 0.536, "formation_energy_eV_per_atom": -0.994, "structure_is_from": "the Materials Project"}, {"formula": "In(IO3)3", "space_group": "R-3", "share_of_atoms": 0.464, "formation_energy_eV_per_atom": -0.598, "structure_is_from": "the Materials Project"}], "energy_above_that_mixture_meV_per_atom": -27}, "measured": ["Measured at an unlisted temperature: a = 6.944 Å, b = 7.068 Å, c = 10.639 Å, α = 98.14°, β = 108.77° and γ = 102.72° (Liu et al., Crystal Growth & Design, 2008; COD 4503555). The relaxed volume is the same. In the measured cell, the relaxed fractional coordinates put every atom within 0.04 Å of its measured place.", "Measured: volume 16.76 Å³/atom (293 K, diffraction)."], "notes_on_the_results": {"notes": ["Through its 6 O, In shares corners with 6 I. Through its 3 O, each I shares a corner with 1 In. That count leaves out K.", "Another structure of this formula, a measured one (COD 4503554) in space group Fdd2, lies 2 meV per atom above the crystal, which counts as a tie, and has nearly the same volume.", "The relaxed crystal is itself among the listed phases, one from the Materials Project, and the Materials Project or the COD lists a sample in its space group.", "No moments survive from a start with parallel spins.", "The band gap is indirect, from the zone-boundary point k = (−0.5, 0.5, 0.5) to a point near k = (−0.24, 0.26, 0.55). At their nearest, the two edges' k-points lie 0.29 Å⁻¹ apart. The least direct gap lies at a point near k = (0.32, −0.38, 0.43). Here k is in the reciprocal axes of the conventional cell."]}, "run_times": {"relaxation_and_ground_state": ["The learned potential PET-MAD, first guess at the structure, which DFT may not use (28 atoms): 10 s on 4 vCPUs (Intel Xeon).", "Our DFT code, r²SCAN single point, 2 runs (28 atoms): 22 s (96 k-points) and 35 s (24 k-points, spin-polarised) on 16 vCPUs (AMD EPYC).", "Our DFT code, r²SCAN single point (28 atoms, 18 k-points): 17 s on 4 vCPUs (AMD EPYC).", "Our DFT code, r²SCAN relaxation (28 atoms, 24 k-points, 8 steps): 21 s on 16 vCPUs (AMD EPYC).", "Our DFT code, r²SCAN single point with band energies, 3 runs (28 atoms, 24 k-points): from 8 s (bands at 15 k-points) to 23 s (bands at 92 k-points) on 16 vCPUs (AMD EPYC), summing to 51 s.", "Our DFT code, r²SCAN+SOC single point with band energies (28 atoms, 18 k-points, bands at 14 k-points): 29 s on 16 vCPUs (AMD EPYC).", "Together these used 44 vCPU-minutes."]}}